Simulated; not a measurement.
{"formula": "Sc3C2", "space_group": "R-3m", "property": "Bader charges", "method": {"name": "r²SCAN+rVV10, with Bader's analysis of the density", "program": "our DFT code", "known_error": "In our tests on over 100 crystals, our DFT code's and VASP's mean charges of an element differed by 0.01 e in the median, and by about 0.3 e at most, in perchlorates, where our DFT code's match a calculation with all the electrons."}, "notes": ["Sites are numbered by element in the order of the structure's list, and are given only where an element's atoms differ by 0.05 e or more.", "A Bader charge is not an oxidation state: in a salt it's usually smaller, and in an alloy it also counts how the atoms share the space.", "Our own script averages the atoms' charges, and gives any maximum of the density on a bond between two like atoms of a non-metal or metalloid to those atoms.", "Electrons between the atoms, as in an electride, count as an atom's unless the density has a maximum there."], "caution": "The crystal's structure or ground state is in some doubt; see the notes after the results.", "structure": {"cell": {"a": 3.355, "c": 25.657}, "sites": [["Sc", "3a", 0, 0, 0], ["Sc", "6c", 0, 0, 0.2368], ["C", "6c", 0, 0, 0.3899]], "relaxed_in": "r²SCAN+rVV10", "starting_structure": "a calculated one, made by putting other elements into a structure from the Materials Project or the Crystallography Open Database and relaxing it with the learned potential PET-OMat"}, "values": {"mean_charges_e": {"Sc": 1.5, "C": -2.24}, "charges_of_unlike_sites_e": {"Sc1": 1.78, "Sc2": 1.36}, "mean_basin_volumes_Å3": {"Sc": 14.7, "C": 19.6}}, "ground_state": {"method": "r²SCAN+rVV10", "program": "our DFT code", "energy_above_hull_meV_per_atom": 52, "magnetic_order": "none"}, "notes_on_the_results": {"notes": ["The remaining notes are on the crystal's structure and ground state.", "Another structure of this formula, one from Alexandria in space group P-3m1, lies 17 meV per atom below the crystal."]}, "run_times": {"this_property": ["Our DFT code, r²SCAN+rVV10 single point with Bader charges (5 atoms, 1,323 k-points): 11 s on 4 vCPUs (AMD EPYC)."]}}